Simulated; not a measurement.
{"formula": "CdCr2PaO8", "space_group": "I-4m2", "property": "effective masses", "method": {"name": "r²SCAN+U without spin–orbit coupling or phonons, as the bare bands' conductivity masses, averaged over each edge's carriers at 300 K", "program": "The DFT code and BoltzTraP2 26.3.1", "known_error": "We have no test on magnets or on bands as narrow as its electrons', whose masses depend strongly on the functional and the U, and whose real carriers often hop as small polarons."}, "notes": ["A carrier's mass is the harmonic mean over directions.", "The distance to the next band is the least at one k-point, among the states within 0.1 eV of the edge.", "A density-of-states mass is that of one band with both spins which would hold as many carriers.", "The moments are held in their order, which a real crystal may have lost at 300 K. Another order, even of nearly the same energy, can halve or double a heavy mass.", "These masses can depend strongly on the U, and with the same U two codes differed by a quarter in one of our tests. Real carriers in such a crystal may hop as small polarons, which are left out.", "In reality an actinide's 5f bands are much changed by spin–orbit coupling and by correlation, which are left out, so the figures for any edge that is made of them are only a rough guide.", "Coordinates of k are in the reciprocal axes of the conventional cell.", "The remaining notes are on the crystal's structure and ground state.", "Few compounds of Pa have been made, so a missing competing phase is likelier than usual.", "r²SCAN+U can choose the wrong magnetic order, or give one to a crystal that really has none."], "caution": "Some of these results are doubtful; see the notes after them.", "structure": {"cell": {"a": 7.023, "c": 6.405}, "sites": [["Cd", "2a", 0, 0, 0], ["Cr", "2b", 0, 0, 0.5], ["Cr", "2c", 0, 0.5, 0.25], ["Pa", "2d", 0, 0.5, 0.75], ["O", "8i", 0.1979, 0, 0.3317], ["O", "8i", 0.318, 0, 0.9242]], "relaxed_in": "r²SCAN+U (U = 1 eV on Cr)", "starting_structure": "a calculated one from the Alexandria database"}, "values": {"electron_mass_mₑ": 4.9, "electron_masses_by_direction_mₑ": {"in the ab plane": 8.2, "along c": 2.7}, "electron_density_of_states_mass_mₑ": 4.3, "effective_density_of_conduction_states_at_300_K_per_cm3": 2.3e+20, "conduction_bottom_at": "zone-boundary point k = (0.5, 0.5, 0.5)", "distance_to_the_next_conduction_band_of_its_spin_eV": 0.62, "distance_to_the_conduction_bottom_of_the_other_spin_eV": 0.86, "hole_mass_mₑ": 1.8, "hole_masses_by_direction_mₑ": {"in the ab plane": 32, "along c": 0.62}, "hole_density_of_states_mass_mₑ": 7.0, "effective_density_of_valence_states_at_300_K_per_cm3": 4.6e+20, "valence_top_at": "zone-boundary point k = (0.5, 0, 0.5)", "distance_to_the_next_valence_band_of_its_spin_eV": 0.49, "distance_to_the_valence_top_of_the_other_spin_eV": 2.23}, "ground_state": {"method": "r²SCAN+U", "program": "dft", "energy_above_hull_meV_per_atom": 126, "magnetic_order": "ferromagnetic"}, "notes_on_the_results": {"notes": ["The valence band comes within 0.02 eV of its top at the zone-boundary point k = (0.5, 0.5, 0.5) too.", "HSE06 puts a band edge in another valley, so the masses may differ from these.", "The gap of these bands, 0.22 eV, is well under HSE06's, 1.90, but HSE06 can overstate the gaps of such compounds, so either may be the nearer.", "The real crystal may be a metal, without these band edges.", "The remaining notes are on the crystal's structure and ground state.", "The gap depends on the magnetic order: on the k-points of the final runs in r²SCAN+U, an order with opposed spins at +3.8 meV per Cr has a gap about 0.3 eV wider than the given order's.", "In our tests on oxides of tetravalent or pentavalent Cr, so narrow a gap in r²SCAN with a U was typically a quarter of HSE06's. So it may be several times too narrow, though the only one that we could set against measurement was too wide."]}, "run_times": {"this_property": ["r²SCAN+U single point with band energies, 5 runs (12 atoms, 256 k-points, spin-polarised): from 28 s (bands at 40 k-points) to 61 s (bands at 320 k-points) on 16 vCPUs, summing to 3.6 min.", "r²SCAN+U single point with band energies (12 atoms, 256 k-points, bands at 1 k-point, spin-polarised): 64 s on 4 vCPUs (Intel Xeon).", "BoltzTraP2, band interpolation and Boltzmann transport (12 atoms, 3 bands, 370 irreducible k-points): 6 s on 4 vCPUs (AMD EPYC).", "Together these used 63 vCPU-minutes."]}}